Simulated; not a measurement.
{"formula": "ZnS", "space_group": "F-43m", "property": "the optical frequencies, with the atoms that move in each", "method": {"name": "lattice dynamics at Γ, starting from the crystal as relaxed in r²SCANh", "program": "our DFT code", "run_in": "r²SCANh", "as_run": ["Our DFT code calculated the vibrations at Γ by perturbation theory in r²SCANh, for the relaxed crystal."], "in_general": "The harmonic frequencies at the zone centre of the primitive cell are calculated in the ground state's own method and magnetic order, for a metal or an insulator. They leave out the longitudinal shift, anharmonicity and the rest of the zone, so they can't show that a crystal is stable. Against 15 or more crystals' measurements, r²SCAN's and HSE06's highest frequency was typically 2 or 3% off, more if soft. Our DFT code gives the force constants, or VASP the forces on displaced atoms, from which our own scripts take them. The scripts impose the crystal's symmetry and the acoustic sum rule, and find the modes."}, "notes": ["Our DFT code calculated the vibrations at Γ by perturbation theory in r²SCANh, for the relaxed crystal."], "values": {"lowest_optical_vibration_at_Γ_in_cm⁻¹": 275, "highest_vibration_at_Γ_without_the_longitudinal_shift_in_cm⁻¹": 275}, "structure": {"cell": {"a": 5.391}, "sites": [["Zn", "4a", 0, 0, 0], ["S", "4c", 0.25, 0.25, 0.25]], "relaxed_in": "r²SCANh", "starting_structure": "a measured one from the Crystallography Open Database"}, "notes_on_the_results": {"notes": ["Optical vibrations at Γ in cm⁻¹: 275 (×3). Its kinetic energy is 67% S and 33% Zn. In a polar crystal these are the transverse frequencies.", "Each element's frequency in cm⁻¹, if one of its atoms moved in every primitive cell, all in step, with the other atoms held, as a root mean square over sites and directions: Zn 158 and S 225. That leaves out the forces between an atom and its own copies, the nearest 3.8 Å away, so an atom that moved alone could be far faster. The root mean square of all the frequencies at Γ, with the three acoustic ones as zero, is 195 cm⁻¹."]}, "run_times": {"this_calculation": ["Our DFT code, r²SCANh DFPT Γ-point phonons with their ground state (2 atoms, 7×7×7 k-mesh): 74 s on 16 vCPUs (Intel Xeon)."]}}